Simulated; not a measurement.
{"formula": "Mg4Pt2Ga3", "space_group": "C2/m", "property": "orbital make-up of the electronic states", "method": {"name": "r²SCAN, with Löwdin's projections of the states", "program": "our DFT code", "known_error": "In our tests on 61 crystals, our DFT code and VASP agreed within 0.05 eV on a centre and 1 point on a share nine times in ten, but another choice of orbitals often changes a share by 10 to 60% of itself, and typically moves a centre by 0.1 eV, or by 0.3 for an early metal's d and 0.7 for a metal's p."}, "notes": ["Our DFT code projects the states on free atoms' orbitals, made orthogonal by Löwdin's method, and our own script averages over energy, so counts and shares are approximate.", "A shell's centre is the mean energy of the middle 80% of its filled states, over all its element's atoms, and its marks are the means around their 10% and 90% points. Its count includes its share of the bonds, so a formally empty shell has one too.", "Energies are from the Fermi level, and states are counted down to −12 eV, or −17 for Ga 4s and Ga 4p. A shell may have gaps between its marks, so its centre is a mean and needn't be a level. Weight in a distant band can pull a mark far out, and the centre too.", "Densities of states are of both spins, and are converged to about 5%, except beside narrow peaks and in dips. Those at the Fermi level are averaged over about 0.1 eV, so beside a steep edge they take in its tail.", "The rest of the states lies in shells that aren't named, such as most elements' outer s, or in no orbital, as between the atoms. Most metals' empty p shells aren't projected on, so their neighbours' counts and shares take in part of that weight.", "These states are calculated without spin–orbit coupling, which would split Pt 5d."], "values": {"filled_shells": {"Pt 5d": {"electrons_per_atom": 9.2, "centre_eV": -4.02, "lower_mark_eV": -5.4, "upper_mark_eV": -2.4}, "Ga 4s": {"electrons_per_atom": 1.4, "centre_eV": -6.74, "lower_mark_eV": -9.4, "upper_mark_eV": -2.0}, "Ga 4p": {"electrons_per_atom": 2.8, "centre_eV": -3.28, "lower_mark_eV": -6.9, "upper_mark_eV": -0.6}}, "states_at_the_fermi_level_per_eV_per_atom": 0.25, "mean_states_per_eV_per_atom_in_ranges_from_the_fermi_level": {"−1.5 to 0 eV": 0.32, "−0.3 to 0 eV": 0.23, "0 to 0.3 eV": 0.26, "0 to 1.5 eV": 0.28}, "shares_at_the_fermi_level_percent": {"Ga 4p": 55, "Pt 5d": 14, "Ga 4s": 6, "the rest": 25}, "states_at_the_fermi_level_per_eV_per_atom_of_its_element": {"Pt 5d": 0.16, "Ga 4s": 0.044, "Ga 4p": 0.41}}, "structure": {"cell": {"a": 13.825, "b": 4.242, "c": 5.515, "beta": 98.18}, "sites": [["Mg", "4i", 0.2134, 0, 0.1802], ["Mg", "4i", 0.4142, 0, 0.6286], ["Pt", "4i", 0.4023, 0, 0.1098], ["Ga", "2a", 0, 0, 0], ["Ga", "4i", 0.1439, 0, 0.6672]], "relaxed_in": "r²SCAN", "starting_structure": "a calculated one from the Alexandria database"}, "ground_state": {"method": "r²SCAN", "program": "our DFT code", "energy_above_hull_meV_per_atom": 68, "magnetic_order": "none"}, "notes_on_the_results": {"notes": ["Within 1.5 eV of the Fermi level the density of states, per eV and atom and averaged over about 0.1 eV, is highest (0.44) at −0.80 eV. Within 1.5 eV of the Fermi level it is lowest (0.23) at −0.20 eV."]}, "run_times": {"this_property": ["Our DFT code, r²SCAN single point with density of states (9 atoms, 567 k-points, 3,072-point k-mesh for the density of states): 44 s on 16 vCPUs (AMD EPYC)."]}}